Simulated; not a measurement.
{"formula": "Nb4CuSi", "space_group": "P4/mcc", "property": "optical response and colour of a metal", "method": {"name": "r²SCAN", "program": "dft", "known_error": "In our tests on 21 metals, its reflectance near 633 nm missed the measured one by 4 percentage points in the median, but by 19 to 28 in copper, TiN and AuAl₂, and in an earlier test by 38 in VN."}, "notes": ["The spectrum is that of independent particles, without local fields or spin–orbit coupling. The free electrons' damping isn't calculated, but taken as 0.1 eV. The transitions between bands are smeared by 0.1 eV, and their lifetimes, which would smooth peaks and dips, are left out.", "A reflectance is a flat surface's at normal incidence, and the colour is that of its mirror reflection in daylight. They and ε are means over polarisations. The film is free-standing and has that mean ε, and the sunlight is AM1.5G. The sphere is far smaller than the wavelength, and a value for a range is a mean over photon energy. The dip is the lowest clear local minimum from 390 to 750 nm, and its place is only rough.", "The lowest plasmon is taken as the first energy at which ε₁ rises through zero with an ε₂ under 2, or under 5 if that zero is sharp. The strongest peak of energy loss can lie far higher."], "structure": {"cell": {"a": 6.209, "c": 5.029}, "sites": [["Nb", "8m", 0.1591, 0.3416, 0], ["Cu", "2a", 0, 0, 0.25], ["Si", "2c", 0.5, 0.5, 0.25]], "relaxed_in": "r²SCAN", "starting_structure": "a calculated one from the Materials Project"}, "values": {"unscreened_plasma_energy_of_free_electrons_eV": 3.22, "least_unscreened_plasma_energy_over_polarisations_eV": 2.76, "polarisation_of_plasmon_and_onset": "along c", "lowest_plasmon_eV": 7.36, "interband_onset_eV": null, "reflectance_percent": {"450 nm": 54, "550 nm": 59, "633 nm": 60, "650 nm": 59}, "permittivity_at_633_nm": {"ε1": 1.9, "ε2": 33}, "dip_in_reflectance": {"wavelength_nm": 700, "reflectance_percent": 57}, "interband_ε2": {"0.5 eV": 80, "0.75 eV": 54, "1 eV": 46, "1.25 eV": 36, "1.5 eV": 32, "2 eV": 32, "3 eV": 18, "5 eV": 9.4}, "colour_CIELAB": {"L*": 81, "a*": 0, "b*": 5, "C*": 5}, "sunlight_absorbed_by_an_opaque_piece_percent": 39, "daylight_through_a_10_nm_film_percent": 17, "width_of_hyperbolic_range_eV": 0.0, "absorption_of_a_small_sphere_in_water_um2_per_um3": {"400 to 700 nm": 12, "700 to 1350 nm": 4.1}, "mean_interband_ε2_from_800_to_2500_nm": 47}, "ground_state": {"method": "r²SCAN", "program": "dft", "energy_above_hull_meV_per_atom": 52, "magnetic_order": "none"}, "notes_on_the_results": {"notes": ["The free electrons' plasma energy is 3.22 eV (2.8 across c and 4.0 along c). The plasmon is given for light polarised along c, where the crystal conducts best. That polarisation's ε₁ first rises through zero at 1.68 eV, but with an ε₂ of 23 that is too damped to count as a plasmon. The lowest zero that is sharp, or has little loss, is the plasmon at 7.36 eV. By axis, the lowest plasmons are: none under 8 eV (a zero at 0.67 eV is too damped) across c and 7.36 eV (a zero at 1.68 eV is too damped) along c.", "For light polarised along c, the ε₂ of the transitions between bands is already over 1 at 0.3 eV, the lowest energy that is looked at, so no onset is given. A clear window, in which it stays under 1 just above the plasmon, is looked for only where the plasmon lies under 5 eV.", "At 633 nm, by axis, ε is 3.5 + 33i across c and −1.1 + 31i along c.", "The absorption of a small sphere of it in water has no strong, clear peak between 0.5 and 5 eV, but rises to 57 μm² per μm³ by 5 eV. The sphere's plasmon needs ε₁ near −3.5 and a small ε₂.", "From 0.67 eV to 1.68 eV, ε₁ is negative for one polarisation and positive for another, and that is the widest of several such stretches. But to count as hyperbolic it has to be larger in size than ε₂ in both, and no such range is 0.05 eV wide. Within that stretch it comes nearest at 1.56 eV, where ε is 5.6 + 33i across c and −5.3 + 27i along c."]}, "run_times": {"this_property": ["r²SCAN single point with independent-particle optics (12 atoms, 300 k-points, 99 empty bands): 32 min on 4 vCPUs (AMD EPYC)."]}}